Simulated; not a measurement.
{"formula": "EuPb", "space_group": "P4/mmm", "property": "plasma frequency and Fermi velocity", "method": {"name": "r²SCAN", "program": "The DFT code and BoltzTraP2 26.3.1", "known_error": "In our tests on 28 metals, its plasma frequencies missed the measured ones by 13% in the median and were mostly too high, most of all in the magnets Fe and FeSn, at 1.7 and 2.6 times the measured."}, "notes": ["BoltzTraP2 interpolated the bands from 2565 irreducible k-points. The sums over the Fermi surface are at 300 K, without spin–orbit coupling. The plasma frequency is Drude's, unscreened. All electrons are taken to have one mean free path λ, which isn't calculated. Correlations that make electrons heavier are left out.", "These are the figures of the magnetic order that is given, and can change much with that order.", "The remaining notes are on the crystal's structure and ground state.", "r²SCAN puts Eu's filled 4f levels too high, which narrows the gap of a compound of divalent Eu or closes it, and its volume can be 5% too small.", "r²SCAN can choose the wrong magnetic order in a metal."], "structure": {"cell": {"a": 3.668, "c": 4.643}, "sites": [["Eu", "1a", 0, 0, 0], ["Pb", "1d", 0.5, 0.5, 0.5]], "relaxed_in": "r²SCAN", "starting_structure": "a measured one from the Crystallography Open Database"}, "values": {"plasma_frequency_eV": 4.27, "rms_fermi_velocity_1e5_m_per_s": 7.36, "resistivity_times_mean_free_path_1e-16_ohm_m2": 21.4, "lowest_plasma_frequency_eV": 1.4, "highest_plasma_frequency_eV": 5.13, "resistivity_times_mean_free_path_along_best_axis_1e-16_ohm_m2": 15.1, "resistivity_times_mean_free_path_along_worst_axis_1e-16_ohm_m2": 122}, "ground_state": {"method": "r²SCAN", "program": "dft", "energy_above_hull_meV_per_atom": 0, "magnetic_order": "antiferromagnetic"}, "notes_on_the_results": {"notes": ["The plasma frequency is 5.13 eV in the ab plane and 1.40 along c, with a root mean square of 4.27.", "The resistivity times λ is 15.1 × 10⁻¹⁶ Ω m² in the ab plane and 122 along c, with a harmonic mean of 21.4.", "The remaining notes are on the crystal's structure and ground state.", "Spin–orbit coupling takes the ground state's density of states at the Fermi level from 0.42 to 0.52 per eV per atom."]}, "run_times": {"this_property": ["r²SCAN single point with band energies, 10 runs (4 atoms, 1,620 k-points, spin-polarised): from 10 s (bands at 72 k-points) to 27 s (bands at 1,283 k-points) on 16 vCPUs (AMD EPYC), summing to 2.9 min.", "BoltzTraP2, band interpolation and Boltzmann transport, 5 runs (4 atoms, 16 bands): from 23 s (400 irreducible k-points) to 71 s (2,565 irreducible k-points) on 4 vCPUs (AMD EPYC), summing to 3.0 min.", "Together these used 59 vCPU-minutes."]}}